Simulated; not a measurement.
{"formula": "C14H6CaCuN2O8", "space_group": "P2_1/c", "property": "magnetic ground state among collinear orders", "method": {"name": "r²SCAN+rVV10", "program": "dft", "known_error": "On insulators without a U in our tests, it told rightly whether a magnet has a net moment or is an antiferromagnet in 124 of 135, missed measured ordered moments by 0.4 μB on average, and gave an order to 9 of 22 that really have none. Its competing phases and elements may have used any of our builds. Put on one zero, their energies agreed within 0.13 meV per atom in nine of ten, but about one magnetic run in fifty ended in another state."}, "notes": ["The moments are spins alone, and a site's is that within a sphere whose radius is about 0.4 of its atom's shortest bond.", "A label such as O3 counts that element's sites, in the structure's order.", "r²SCAN binds monovalent Cu in oxides too weakly against divalent Cu and the metal, by about 0.1 eV for each Cu atom in our test against measurement. So it makes Cu₂O unstable against CuO and Cu, though the real one is stable.", "Without a U, the gap in r²SCAN+rVV10 of a compound with moments on an open d shell can be several times too narrow."], "caution": "Some of these results are doubtful; see the notes after them.", "structure": {"cell": {"a": 4.845, "b": 15.169, "c": 9.469, "beta": 105.25}, "sites": [["Ca", "2a", 0, 0, 0], ["Cu", "2d", 0.5, 0, 0.5], ["C", "4e", 0.1515, 0.0199, 0.6792], ["C", "4e", 0.1823, 0.1856, 0.7264], ["C", "4e", 0.2598, 0.1109, 0.6622], ["C", "4e", 0.2806, 0.2331, 0.192], ["C", "4e", 0.4404, 0.642, 0.4456], ["C", "4e", 0.4605, 0.2294, 0.0991], ["C", "4e", 0.4645, 0.6923, 0.9574], ["O", "4e", 0.0268, 0.5089, 0.7489], ["O", "4e", 0.2285, 0.6411, 0.499], ["O", "4e", 0.2431, 0.5414, 0.1114], ["O", "4e", 0.4176, 0.0762, 0.0735], ["N", "4e", 0.4327, 0.1151, 0.5722], ["H", "4e", 0.0432, 0.1795, 0.7989], ["H", "4e", 0.2181, 0.1721, 0.2346], ["H", "4e", 0.3246, 0.6915, 0.0297]], "relaxed_in": "r²SCAN+rVV10", "starting_structure": "a measured one from the Crystallography Open Database"}, "values": {"magnetic_order": "ferromagnetic", "kind_of_order_is_decided_in_this_method": false, "net_moment_μB_per_formula_unit": 1.0, "magnetisation_T": 0.035, "site_moments_μB": {"Cu": 0.66, "O3": 0.07, "N": 0.05}, "list_of_orders": [{"order": "spins opposed in all of the Cu–Cu pairs at 4.84 Å and all at 8.94 Å", "energy_meV_per_magnetic_atom": -0.2}, {"order": "spins opposed in all of the Cu–Cu pairs at 4.84 Å and none at 8.94 Å", "energy_meV_per_magnetic_atom": -0.2}, {"order": "spins opposed in all of the Cu–Cu pairs at 4.84 Å and half at 8.94 Å", "energy_meV_per_magnetic_atom": -0.2}, {"order": "spins opposed in none of the Cu–Cu pairs at 4.84 Å and all at 8.94 Å", "energy_meV_per_magnetic_atom": 0.0}, {"order": "parallel spins", "energy_meV_per_magnetic_atom": 0}]}, "ground_state": {"method": "r²SCAN+rVV10", "program": "dft", "energy_above_hull_meV_per_atom": 191}, "notes_on_the_results": {"notes": ["By their coarse meshes of k-points, the list's energies can be several meV off.", "The lowest orders that were compared lie within 1 meV per magnetic atom of each other, so in this method the crystal would order only below about 10 K, if at all, unless other pairs of spins couple more strongly.", "The magnetic order is undecided, since the lowest states are too close to rank with confidence. One of them has opposed spins and no net moment, and the values are for another.", "This is the lowest state found from seven collinear starts. The list's distances and energies, per Cu, are from rougher runs with fewer k-points, on the structure relaxed from parallel spins. The differences below zero are too small for those runs to tell, and the lowest had no final run. The list leaves out further states, from 0.0 up."]}}